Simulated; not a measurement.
{"formula": "NiVO3", "space_group": "P-1", "property": "electronic permittivity and Born charges", "method": {"name": "HSE06 perturbation theory, with the ions held, on the structure from r²SCAN+U (U = 2.4 eV on Ni and 1 eV on V), in its magnetic order", "program": "dft", "known_error": "In our tests of HSE06 on 15 magnetic insulators, beside four in which it gave no value or didn't finish, the electronic permittivity was typically 6% from the measured one, and no crystal's mean error was much over 10%, except in two compounds of Eu, whose values were 20 and 51% too high."}, "notes": ["The indices and the reflectance, at normal incidence, hold well below the gap and above the vibrations, and the polarisability is by Clausius and Mossotti's relation. A single permittivity is a mean over directions, and the single index and the reflectance follow from the mean electronic permittivity. The principal indices are listed lowest first, and the birefringence is their spread.", "Tensors have x along a and y in the plane of a and b, and a Born tensor is that of the atom at its site's listed position, with a row for each direction of the field. An element's sites are numbered in the structure's order.", "The structure's stability wasn't tested in HSE06.", "The remaining notes are on the crystal's structure and ground state.", "In our tests on oxides, the gap in r²SCAN with a U missed measured ones by 0.5 eV on average, and was about as often too wide as too narrow.", "r²SCAN+U can choose the wrong magnetic order, or give one to a crystal that really has none."], "caution": "Some of these results are doubtful; see the notes after them.", "structure": {"cell": {"a": 4.896, "b": 4.982, "c": 5.366, "alpha": 62.64, "beta": 64.54, "gamma": 61.33}, "sites": [["Ni", "2i", 0.1519, 0.148, 0.0522], ["V", "2i", 0.3571, 0.3385, 0.4433], ["O", "2i", 0.0723, 0.4438, 0.2618], ["O", "2i", 0.265, 0.9367, 0.7364], ["O", "2i", 0.4596, 0.7284, 0.2599]], "relaxed_in": "r²SCAN+U (U = 2.4 eV on Ni and 1 eV on V)", "starting_structure": "a calculated one from the Materials Project"}, "values": {"electronic_permittivity": 5.72, "refractive_index": 2.39, "principal_refractive_indices": [2.278, 2.365, 2.526], "birefringence": 0.249, "reflectance_below_the_gap": 0.168, "electronic_polarisability_Å3_per_formula_unit": 7.17, "electronic_permittivity_tensor": [[6.23, -0.13, 0.36], [-0.13, 5.62, -0.1], [0.36, -0.1, 5.32]], "born_charges_e": [{"site": "Ni", "mean": 2.35, "tensor": [[2.25, -0.19, 0.17], [0.01, 2.08, -0.01], [-0.03, -0.02, 2.73]]}, {"site": "V", "mean": 4.93, "tensor": [[6.05, -0.06, 0.57], [-0.17, 5.0, -0.17], [0.83, -0.18, 3.73]]}, {"site": "O1", "mean": -2.48, "tensor": [[-3.52, 0.65, -1.03], [0.75, -1.88, -0.06], [-1.07, -0.13, -2.05]]}, {"site": "O2", "mean": -2.34, "tensor": [[-1.9, 0.28, 0.66], [0.17, -3.02, -0.33], [0.63, -0.29, -2.1]]}, {"site": "O3", "mean": -2.46, "tensor": [[-2.88, -0.69, -0.36], [-0.77, -2.18, 0.57], [-0.36, 0.63, -2.3]]}]}, "ground_state": {"method": "r²SCAN+U", "program": "dft", "energy_above_hull_meV_per_atom": 12, "magnetic_order": "antiferromagnetic"}, "notes_on_the_results": {"notes": ["Where the gap without exact exchange is narrow or closed, as it is here, HSE06's electronic permittivity can be far off.", "The remaining notes are on the crystal's structure and ground state.", "The crystal's relaxation began in space group P1 with 10 atoms in the primitive cell, and ended within 0.03 Å of the higher symmetry of space group P-1."]}, "run_times": {"this_property": ["HSE06 single point (20 atoms, 48 k-points, spin-polarised): 8.6 min on 16 vCPUs (AMD EPYC).", "HSE06 DFPT permittivity and Born charges with their ground state (20 atoms, 48 k-points, further k-points of its own for the field's response, spin-polarised): 13 min on 32 vCPUs (Intel Xeon).", "Together these used 9.4 vCPU-hours."]}}